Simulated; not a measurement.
{"formula": "Ag2Au3Al", "space_group": "Cmmm", "property": "electric field gradients and quadrupole couplings", "method": {"name": "r²SCAN", "program": "dft", "known_error": "These runs use's own PAW data, which differ from the ground state's."}, "notes": ["The gradients are for atoms at rest. Vzz is the tensor's principal value of largest size. A coupling is the size of eQVzz/h, for the isotope's tabulated quadrupole moment Q (Stone, IAEA, INDC(NDS)-0833, 2021). A site's number counts its element's sites in the structure's order.", "Spin–orbit coupling is left out, which can move the gradients at and beside Au. In our tests it moved some heavy elements' by next to nothing, and Bi's in Bi₂Se₃ by over half."], "caution": "Some of these results are doubtful; see the notes after them.", "values": {"sites": {"Ag1": {"Vzz_1e21_V_per_m2": 3.11, "asymmetry": 0.7}, "Ag2": {"Vzz_1e21_V_per_m2": 0.89, "asymmetry": 0.38}, "Ag3": {"Vzz_1e21_V_per_m2": 1.64, "asymmetry": 0.37}, "Au1": {"Vzz_1e21_V_per_m2": -4.72, "asymmetry": 0.74, "Vzz_axis": "along a", "isotope": "197Au", "quadrupole_coupling_size_MHz": 62.5, "highest_NQR_line_MHz": 33.9}, "Au2": {"Vzz_1e21_V_per_m2": 8.15, "asymmetry": 0.65, "Vzz_axis": "at 60° to its shortest bond (to Al)", "isotope": "197Au", "quadrupole_coupling_size_MHz": 108, "highest_NQR_line_MHz": 57.5}, "Al": {"Vzz_1e21_V_per_m2": 0.24, "asymmetry": 0.95, "isotope": "27Al", "quadrupole_coupling_size_MHz": 0.841, "highest_NQR_line_MHz": 0.224}}}, "structure": {"cell": {"a": 4.337, "b": 13.103, "c": 7.171}, "sites": [["Ag", "2a", 0, 0, 0], ["Ag", "2d", 0, 0, 0.5], ["Ag", "4i", 0, 0.333, 0], ["Au", "4l", 0, 0.5, 0.2553], ["Au", "8n", 0, 0.1753, 0.2779], ["Al", "4j", 0, 0.3439, 0.5]], "relaxed_in": "r²SCAN", "starting_structure": "a calculated one from the Alexandria database"}, "ground_state": {"method": "r²SCAN", "program": "dft", "energy_above_hull_meV_per_atom": 19, "magnetic_order": "none"}, "notes_on_the_results": {"notes": ["At Au1, a coarser mesh of k-points changes the gradient by 14%.", "At Au2, a coarser mesh of k-points changes the gradient by 9%.", "By Löwdin's projections in the DFT code, Au1's d orbitals hold 9.73 electrons, and dxy + dx²−y² − (dxz + dyz)/2 − dz² is −0.04, with z along the axis of Vzz; Au2's d orbitals hold 9.70 electrons, and dxy + dx²−y² − (dxz + dyz)/2 − dz² is 0.00, with z along the axis of Vzz. These counts move charge from anions to cations, so they compare only between sites with like neighbours, and to about 0.03 electron. A positive imbalance makes Vzz more positive, but uneven p orbitals, which aren't counted, often outweigh it.", "The gradient at Au1 and Au2 is less sure than the known error says. Those of linear gold(I) were 11 to 38% too small, and those of square-planar gold(III) up to 1.9 mm/s off, most of all where the measured one is near zero.", "At Ag1, Ag2, Ag3 and Al, a coarser mesh of k-points may change the gradient by up to a quarter, or by 0.04 × 10²¹ V/m² where it is small.", "Where the asymmetry is near 1, Vzz's sign and axis say little.", "The remaining notes are on the crystal's structure and ground state.", "The crystal's relaxation began in space group C2/m with 12 atoms in the primitive cell, and ended within 0.03 Å of the higher symmetry of space group Cmmm."]}, "run_times": {"this_property": ["r²SCAN single point with electric field gradients (12 atoms, 900 k-points): 27 s on 16 vCPUs (Intel Xeon).", "r²SCAN single point with electric field gradients on a coarser k-mesh as a check (12 atoms, 432 k-points): 77 s on 4 vCPUs (Intel Xeon).", "r²SCAN single point (12 atoms, 432 k-points): 10 s on 16 vCPUs (AMD EPYC).", "Together these used 15 vCPU-minutes."]}}